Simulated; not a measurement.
{"series": "V on Al's site in Al2O3, at each charge, as a scatterer of heat", "what_changes": "the charge", "about": "These values are gathered from the members' own records, and the series may have further members that aren't given here. A pair of members is compared in the methods that have both. The methods disagree on it if two put it in opposite orders, each by more than any stated margin, and it's otherwise too close to tell if one is within that margin. Signs are counted likewise. A percentage is null where the mean size is within the margin. Agreement between methods doesn't show that they're right.", "quantities": [{"quantity": "the thermal resistivity that 1e20 defects per cm³ add at 300 K, in m K/kW", "methods_and_checks": ["Each value is from VASP's force constants in that method, our T-matrix for one defect, and phono3py's Boltzmann equation, with our own sum over the three lowest branches. HSE06 and PBEsol take part of their force constants from r²SCAN, so the three aren't independent. Scattering by free carriers is left out, and for dopants that give them the measured added resistivity is typically four times r²SCAN's. For other impurities r²SCAN's is typically off by a factor of 1.6, either way. Both missed our pass mark of 1.5. Defects nearly always lower the conductivity, so the tally of signs says little here."], "members": [{"member": "a charge of +2", "r²SCAN": 5.64, "HSE06": 5.8, "PBEsol": 6.05}, {"member": "a charge of 0", "r²SCAN": 2.46, "HSE06": 2.14, "PBEsol": 2.85}, {"member": "a charge of −1", "r²SCAN": 3.53, "HSE06": 3.33, "PBEsol": 3.81}], "agreement": {"all methods": {"on_each_member's_sign": {"agree": 3, "disagree": 0}, "on_each_pair's_order": {"agree": 3, "disagree": 0}}, "HSE06 against r²SCAN": {"on_each_member's_sign": {"agree": 3, "disagree": 0}, "on_each_pair's_order": {"agree": 3, "disagree": 0}, "mean_difference": -0.12, "mean_absolute_difference_as_percent_of_the_mean_size": 5.8, "mean_absolute_difference_in_changes_between_members_as_percent_of_their_mean_size": 15.1}, "PBEsol against r²SCAN": {"on_each_member's_sign": {"agree": 3, "disagree": 0}, "on_each_pair's_order": {"agree": 3, "disagree": 0}, "mean_difference": 0.36, "mean_absolute_difference_as_percent_of_the_mean_size": 9.3, "mean_absolute_difference_in_changes_between_members_as_percent_of_their_mean_size": 4.1}}}, {"quantity": "the fall in the conductivity, as a mean over directions, at 300 K with 1e20 defects per cm³, in per cent", "methods_and_checks": ["Each value is from VASP's force constants in that method, our T-matrix for one defect, and phono3py's Boltzmann equation, with our own sum over the three lowest branches. HSE06 and PBEsol take part of their force constants from r²SCAN, so the three aren't independent. Scattering by free carriers is left out, and for dopants that give them the measured added resistivity is typically four times r²SCAN's. For other impurities r²SCAN's is typically off by a factor of 1.6, either way. Both missed our pass mark of 1.5. Defects nearly always lower the conductivity, so the tally of signs says little here."], "members": [{"member": "a charge of +2", "r²SCAN": 18.0, "HSE06": 17.5, "PBEsol": 17.9}, {"member": "a charge of 0", "r²SCAN": 8.7, "HSE06": 7.3, "PBEsol": 9.3}, {"member": "a charge of −1", "r²SCAN": 12.0, "HSE06": 10.9, "PBEsol": 12.0}], "agreement": {"margin": 1.0, "all methods": {"on_each_member's_sign": {"agree": 3, "disagree": 0}, "on_each_pair's_order": {"agree": 3, "disagree": 0}}, "HSE06 against r²SCAN": {"on_each_member's_sign": {"agree": 3, "disagree": 0}, "on_each_pair's_order": {"agree": 3, "disagree": 0}, "mean_difference": -1.0, "mean_absolute_difference_as_percent_of_the_mean_size": 7.8, "mean_absolute_difference_in_changes_between_members_as_percent_of_their_mean_size": 9.7}, "PBEsol against r²SCAN": {"on_each_member's_sign": {"agree": 3, "disagree": 0}, "on_each_pair's_order": {"agree": 3, "disagree": 0}, "mean_difference": 0.167, "mean_absolute_difference_as_percent_of_the_mean_size": 1.8, "mean_absolute_difference_in_changes_between_members_as_percent_of_their_mean_size": 7.5}}}, {"quantity": "the guest's mean stiffness against being moved alone, as a change in per cent from that of the atom that it replaces", "methods_and_checks": ["Each value is from VASP's force constants in that method, our T-matrix for one defect, and phono3py's Boltzmann equation, with our own sum over the three lowest branches. HSE06 and PBEsol take part of their force constants from r²SCAN, so the three aren't independent. Scattering by free carriers is left out, and for dopants that give them the measured added resistivity is typically four times r²SCAN's. For other impurities r²SCAN's is typically off by a factor of 1.6, either way. Both missed our pass mark of 1.5."], "members": [{"member": "a charge of +2", "r²SCAN": 50.0, "HSE06": 60.0, "PBEsol": 50.0}, {"member": "a charge of 0", "r²SCAN": 20.0, "HSE06": 24.0, "PBEsol": 17.0}, {"member": "a charge of −1", "r²SCAN": 13.0, "HSE06": 14.0, "PBEsol": 12.0}], "agreement": {"margin": 2.0, "all methods": {"on_each_member's_sign": {"agree": 3, "disagree": 0}, "on_each_pair's_order": {"agree": 3, "disagree": 0}}, "HSE06 against r²SCAN": {"on_each_member's_sign": {"agree": 3, "disagree": 0}, "on_each_pair's_order": {"agree": 3, "disagree": 0}, "mean_difference": 5.0, "mean_absolute_difference_as_percent_of_the_mean_size": 18.1, "mean_absolute_difference_in_changes_between_members_as_percent_of_their_mean_size": 24.3}, "PBEsol against r²SCAN": {"on_each_member's_sign": {"agree": 3, "disagree": 0}, "on_each_pair's_order": {"agree": 3, "disagree": 0}, "mean_difference": -1.33, "mean_absolute_difference_as_percent_of_the_mean_size": 4.8, "mean_absolute_difference_in_changes_between_members_as_percent_of_their_mean_size": 8.1}}}]}